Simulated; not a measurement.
{"formula": "TiGaAl4", "space_group": "Cmc2_1", "property": "plasma frequency and Fermi velocity", "method": {"name": "r²SCAN", "program": "The DFT code and BoltzTraP2 26.3.1", "known_error": "In our tests on 28 metals, its plasma frequencies missed the measured ones by 13% in the median and were mostly too high, most of all in the magnets Fe and FeSn, at 1.7 and 2.6 times the measured."}, "notes": ["BoltzTraP2 interpolated the bands from 1254 irreducible k-points. The sums over the Fermi surface are at 300 K, without spin–orbit coupling. The plasma frequency is Drude's, unscreened. All electrons are taken to have one mean free path λ, which isn't calculated. Correlations that make electrons heavier are left out."], "structure": {"cell": {"a": 3.857, "b": 11.985, "c": 8.222}, "sites": [["Ti", "4a", 0, 0.1621, 0], ["Ga", "4a", 0, 0.3295, 0.2491], ["Al", "4a", 0, 0.0004, 0.2508], ["Al", "4a", 0, 0.1732, 0.4994], ["Al", "4a", 0, 0.3308, 0.7513], ["Al", "4a", 0, 0.4981, 0.9998]], "relaxed_in": "r²SCAN", "starting_structure": "a calculated one from the Alexandria database"}, "values": {"plasma_frequency_eV": 3.85, "rms_fermi_velocity_1e5_m_per_s": 4.35, "resistivity_times_mean_free_path_1e-16_ohm_m2": 15.3, "lowest_plasma_frequency_eV": 3.33, "highest_plasma_frequency_eV": 4.28, "resistivity_times_mean_free_path_along_best_axis_1e-16_ohm_m2": 12.7, "resistivity_times_mean_free_path_along_worst_axis_1e-16_ohm_m2": 19.8}, "ground_state": {"method": "r²SCAN", "program": "dft", "energy_above_hull_meV_per_atom": 112, "magnetic_order": "none"}, "notes_on_the_results": {"notes": ["The plasma frequency is 4.28 eV along a, 3.88 along b and 3.33 along c, with a root mean square of 3.85. On their own k-mesh, these sums have 0.47 states per eV and atom at the Fermi level.", "The resistivity times λ is 12.7 × 10⁻¹⁶ Ω m² along a, 14.9 along b and 19.8 along c, with a harmonic mean of 15.3."]}, "run_times": {"this_property": ["r²SCAN single point with band energies, 7 runs (12 atoms, 240 k-points): from 8 s (bands at 81 k-points) to 39 s (bands at 320 k-points) on 16 vCPUs, summing to 3.0 min.", "BoltzTraP2, band interpolation and Boltzmann transport, 4 runs (12 atoms, 9 bands): from 3 s (81 irreducible k-points) to 11 s (1,254 irreducible k-points) on 4 vCPUs, summing to 23 s.", "Together these used 49 vCPU-minutes."]}}